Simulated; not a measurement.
{"formula": "W0.875Cr0.125Te2", "space_group": "P6_3/mmc", "property": "random alloy", "of": {"alloy": "W1-xCrxTe2", "x": 0.125}, "method": {"name": "r²SCAN+rVV10 on a special quasirandom cell of 48 atoms, at 0 K and without the entropy of mixing; the gap is HSE06's without spin–orbit coupling, from that cell's highest filled level to its lowest empty one", "program": "The DFT code, and icet 4.0 for the arrangement", "known_error": "In our tests on 44 magnetic insulators of 3d metals, HSE06 missed the measured gap, mostly an edge of absorption, by 0.7 eV on average, and was usually too wide."}, "notes": ["The gap is that of one small arrangement, whose outermost levels may lie on a few atoms, so it can differ in a larger cell.", "In our tests two codes' mixing energies differed by up to 1.3 meV per atom, which here would be 0.04 eV in the interaction parameter.", "Without a U, r²SCAN's gap in a compound with moments on an open d shell can be several times too narrow, or missing.", "HSE06 can hold up the moments of an open d shell, and open a false gap in a compound that is really a metal, or make a real gap far too wide.", "r²SCAN+rVV10 can choose the wrong magnetic order for an end member, or give one to a crystal that really has none.", "Spin–orbit coupling is left out, which may narrow the gap.", "The cell holds only 2 Cr atoms, so it is a rough stand-in for a random alloy.", "The distances are means over each shared site's 6 nearest atoms.", "The formation energy is relative to antiferromagnetic bcc Cr, bcc W and trigonal Te."], "structure": {"cell": {"a": 3.548, "c": 14.172}, "sites": [[{"W": 0.875, "Cr": 0.125}, "2c", "1/3", "2/3", 0.25], ["Te", "4f", "1/3", "2/3", 0.6239]], "relaxed_in": "r²SCAN+rVV10", "starting_structure": "one between the relaxed WTe2 and CrTe2, both begun in the structure of WTe2, which is a calculated one from the Materials Project"}, "values": {"band_gap_eV": 0.69, "mixing_energy_meV_per_atom": 13.4, "interaction_parameter_eV_per_shared_site": 0.368, "formation_energy_eV_per_atom": -0.089, "net_spin_moment_μB_per_atom": 0.0, "mean_sizes_of_spin_moments_in_atomic_spheres_μB": {"Cr": 2.49}, "density_g_per_cm3": 9.08, "volume_Å3_per_atom": 25.76, "volume_above_vegards_law_percent": 0.0, "mean_nearest_neighbour_distances_Å": {"W–Te": 2.73, "Cr–Te": 2.68}}, "ground_state": {"method": "r²SCAN+rVV10", "program": "dft", "energy_above_hull_meV_per_atom": 59}, "notes_on_the_results": {"notes": ["By a learned potential, WTe2 would distort in this structure and gain 4 meV per atom. Its energy and volume leave that out, while the alloy's cell was free to distort, so the mixing energy may be too low, and the departure from Vegard's law may be the distortion's.", "Among measured and predicted phases the hull is of WTe2 (Pmn2_1), Cr5Te8 (C2/m) and Te, and lies 46 meV per atom below the end members in this structure, from which the mixing energy is taken.", "The cell's spins were started in the antiferromagnetic order that was found for CrTe2. No other start was tried, so a lower state may exist, and a real alloy's spins may be disordered. The mixing energy is taken from each end member's own lowest state, which for WTe2 has no moments.", "The search for the arrangement kept half of the Cr atoms on the sites of each direction of spin, as a random alloy has them on average.", "The structure is the supercell's average, in WTe2's symmetry, and the atoms lie up to 0.15 Å from its sites. A learned potential took the relaxation's first steps, and DFT finished it."]}, "run_times": {"this_property": ["r²SCAN+rVV10 single point, 2 runs (6 atoms): 9 s (72 k-points) and 11 s (98 k-points, spin-polarised) on 4 vCPUs (AMD EPYC).", "r²SCAN+rVV10 single point (48 atoms, 45 k-points, spin-polarised): 3.9 min on 16 vCPUs (Intel Xeon).", "r²SCAN+rVV10 relaxation, 2 runs (6 atoms): 14 s (363 k-points, 4 steps) and 15 s (98 k-points, 7 steps) on 4 vCPUs (AMD EPYC).", "r²SCAN+rVV10 relaxation (48 atoms, 18 k-points, spin-polarised, 6 steps): 3.1 min on 16 vCPUs (Intel Xeon).", "r²SCAN+rVV10 single point with band energies, 3 runs (6 atoms, 98 k-points): from 8 s (bands at 14 k-points) to 13 s (bands at 53 k-points) on 4 vCPUs (AMD EPYC), summing to 31 s.", "r²SCAN+rVV10 single point with band energies, 2 runs (48 atoms, 45 k-points, spin-polarised): 10 min (bands at 60 k-points) and 16 min (bands at 118 k-points) on 16 vCPUs (Intel Xeon).", "r²SCAN+rVV10+SOC single point with band energies (6 atoms, 72 k-points, bands at 9 k-points): 20 s on 4 vCPUs (AMD EPYC).", "r²SCAN+rVV10+SOC single point with band energies (6 atoms, 72 k-points, with a search for the band edges over many further k-points): 5 s on 16 vCPUs (AMD EPYC).", "The learned potential PET-OMat, first guess at the structure, which DFT may not use (6 atoms): 9 s on 4 vCPUs (Intel Xeon).", "r²SCAN+rVV10 single point, 12 runs (6 atoms): from 8 s (98 k-points, spin-polarised) to 15 s (324 k-points, spin-polarised, light settings) on 4 vCPUs (AMD EPYC), summing to 2.0 min.", "r²SCAN+rVV10 single point, 12 runs (spin-polarised): from 8 s (12 atoms, 162 k-points, light settings) to 32 s (24 atoms, 108 k-points, light settings) on 16 vCPUs (AMD EPYC), summing to 3.5 min.", "r²SCAN+rVV10 relaxation, 13 runs (spin-polarised): from 9 s (6 atoms, 300 k-points, 5 steps) to 3.6 min (24 atoms, 64 k-points, 17 steps) on 16 vCPUs (AMD EPYC), summing to 12 min.", "r²SCAN+rVV10 relaxation, 2 runs (6 atoms, spin-polarised): 9 s (98 k-points, 2 steps) and 25 s (128 k-points, 6 steps) on 4 vCPUs (AMD EPYC).", "r²SCAN+rVV10 single point with band energies, 5 runs (24 atoms, 192 k-points, spin-polarised): from 43 s (bands at 9 k-points) to 1.7 min (bands at 62 k-points) on 16 vCPUs (AMD EPYC), summing to 6.4 min.", "The learned potential PET-OMat, relaxations of the shaken end members, with the choice of their supercell (48 atoms): 77 s on 4 vCPUs (Intel Xeon).", "icet and the learned potential PET-OMat, search for a special quasirandom structure, and its relaxation to start DFT from, 2 runs (48 atoms): 78 s to 2.4 min each on 4 vCPUs.", "r²SCAN+rVV10 relaxation, unconverged (48 atoms, 18 k-points, spin-polarised, 6 steps): 6.7 min on 16 vCPUs (Intel Xeon).", "HSE06 single point with band energies (48 atoms, 6 k-points, bands at 3 k-points, spin-polarised): 13 min on 32 vCPUs (Intel Xeon).", "PBEsol+U single point (48 atoms, 4 k-points, spin-polarised): 2.7 min on 4 vCPUs (Intel Xeon).", "PBEsol+U single point (48 atoms, 4 k-points, spin-polarised): 34 s on 16 vCPUs (Intel Xeon).", "PBEsol+U search for the lowest filling of the orbitals (48 atoms, 4 k-points, spin-polarised, light settings): 47 min on 4 vCPUs (Intel Xeon).", "HSE06 single point with band energies, with its SCF unconverged, 2 runs (48 atoms, 6 k-points, bands at 3 k-points, spin-polarised): 18 to 53 min each on 32 vCPUs (Intel Xeon).", "Together these used 65 vCPU-hours.", "Of these, the runs added for a random alloy's supercell (methods run: r²SCAN+rVV10, a learned potential, HSE06, PBEsol+U) used 65 vCPU-hours.", "A calculation may also rest on runs that weren't added for it.", "Its runs, timed or not, include those on its pure end members."]}}